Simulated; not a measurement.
{"formula": "MoPd9Ag2", "space_group": "P4/mmm", "property": "electric field gradients and quadrupole couplings", "method": {"name": "r²SCAN", "program": "our DFT code", "known_error": "In our tests on 74 crystals, 83 quadrupole couplings of various elements lay typically 10% from the measured ones, and within 25% four times in five, though small ones can be far off."}, "notes": ["The gradients are for atoms at rest. Vzz is the tensor's principal value of largest size. A coupling is the size of eQVzz/h, for the isotope's tabulated quadrupole moment Q (Stone, IAEA, INDC(NDS)-0833, 2021). A site's number counts its element's sites in the structure's order."], "caution": "Some of these results are doubtful; see the notes after them.", "structure": {"cell": {"a": 3.934, "c": 11.832}, "sites": [["Mo", "1a", 0, 0, 0], ["Pd", "1c", 0.5, 0.5, 0], ["Pd", "2e", 0, 0.5, 0.5], ["Pd", "2h", 0.5, 0.5, 0.3282], ["Pd", "4i", 0, 0.5, 0.1575], ["Ag", "2g", 0, 0, 0.3327]], "relaxed_in": "r²SCAN", "starting_structure": "a calculated one from the Alexandria database"}, "values": {"sites": {"Mo": {"Vzz_1e21_V_per_m2": 1.11, "asymmetry": 0.0, "Vzz_axis": "along c", "isotope": "95Mo", "quadrupole_coupling_size_MHz": 0.59, "highest_NQR_line_MHz": 0.177}, "Pd1": {"Vzz_1e21_V_per_m2": -7.7, "asymmetry": 0.0, "isotope": "105Pd", "quadrupole_coupling_size_MHz": 123, "highest_NQR_line_MHz": 36.8}, "Pd2": {"Vzz_1e21_V_per_m2": -2.94, "asymmetry": 0.23, "isotope": "105Pd", "quadrupole_coupling_size_MHz": 46.9, "highest_NQR_line_MHz": 13.9}, "Pd3": {"Vzz_1e21_V_per_m2": 1.51, "asymmetry": 0.0, "isotope": "105Pd", "quadrupole_coupling_size_MHz": 24.1, "highest_NQR_line_MHz": 7.23}, "Pd4": {"Vzz_1e21_V_per_m2": -5.92, "asymmetry": 0.3, "isotope": "105Pd", "quadrupole_coupling_size_MHz": 94.4, "highest_NQR_line_MHz": 27.9}, "Ag": {"Vzz_1e21_V_per_m2": 1.23, "asymmetry": 0.0}}}, "ground_state": {"method": "r²SCAN", "program": "our DFT code", "energy_above_hull_meV_per_atom": 42, "magnetic_order": "none"}, "notes_on_the_results": {"notes": ["At Mo, a coarser mesh of k-points changes the gradient by 14%.", "By Löwdin's projections, Mo's d orbitals hold 5.04 electrons, and dxy + dx²−y² − (dxz + dyz)/2 − dz² is +0.09, with z along the axis of Vzz. These counts move charge from anions to cations, so they compare only between sites with like neighbours, and to about 0.03 electron. A positive imbalance makes Vzz more positive, but uneven p orbitals, which aren't counted, often outweigh it.", "The gradient at Pd1, Pd2, Pd3 and Pd4 is what is left of large parts that cancel. In our repeats of gradients over 0.3 × 10²¹ V/m² that passed our other checks, our DFT code's and VASP's sizes differed by over a quarter at 3 of 36 sites of Pd and 12 of 55 of Pt.", "At Pd1, Pd2, Pd3, Pd4 and Ag, a coarser mesh of k-points may change the gradient by up to a quarter, or by 0.04 × 10²¹ V/m² where it is small."]}, "run_times": {"this_property": ["Our DFT code, r²SCAN single point with electric field gradients (12 atoms, 1,014 k-points): 11 s on 16 vCPUs (AMD EPYC).", "Our DFT code, r²SCAN single point with electric field gradients (12 atoms, 486 k-points): 38 s on 4 vCPUs (Intel Xeon).", "Our DFT code, r²SCAN single point (12 atoms, 486 k-points): 63 s on 4 vCPUs (Intel Xeon).", "Together these used 9.7 vCPU-minutes."]}}